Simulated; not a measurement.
{"title": "A matched pair for the selective deposition of Ru: Ru(tmm)(CO)₃, with butanal as the inhibitor, on Ru(0001) and on SiOCH", "precursor": "Ru(tmm)(CO)₃ [tricarbonyl(trimethylenemethane)ruthenium]", "inhibitor": "butanal", "co-reactant": "H₂ [hydrogen]", "series": ["Selective deposition: each precursor, after butanal, on two surfaces. The first is bare Ru(0001), and the second is methylated amorphous SiO₂ (a model of SiOCH), with 2.8 Si–CH₃ and 1.4 OH per nm²", "Selective deposition: Ru(tmm)(CO)₃ [tricarbonyl(trimethylenemethane)ruthenium], after each inhibitor, on two surfaces. The first is bare Ru(0001), and the second is methylated amorphous SiO₂ (a model of SiOCH), with 2.8 Si–CH₃ and 1.4 OH per nm²", "Selective deposition: Ru(tmm)(CO)₃ [tricarbonyl(trimethylenemethane)ruthenium], after butanal, on two surfaces. The first is bare Ru(0001), and the second is each member in turn"], "method": "Plane-wave PAW DFT, on periodic slabs. Learned potentials quenched any glass and proposed the poses and paths, and r²SCAN+rVV10 refined the lowest, so it gives the structures, bond lengths and charges. The other functionals' energies are single points on those structures, with hybrids only where the slab has a gap. A lower pose or path may exist, and only a few sorts of first reaction were searched. On a layer those were up to three sorts at what is left of the surface, and one attack on the inhibitor.", "known_errors": "Such calculations failed our test of whether they predict a measured selectivity. A kinetic rule, which we fixed beforehand, turned their energies into a call of growth on one surface, on the other, or with no selectivity. It was right for 22 of 50 published cases (44%), where always saying “no selectivity” is right for 25. Of the 25 selective cases it got 6 and had 3 backwards, and it called 9 of the other 25 selective. Where all the functionals agreed it was right for 19 of 38. On 24 further cases it got 11, as does that same guess. This tests the slabs, the energies and that rule together, and says nothing of any one energy's accuracy. The simpler comparisons of rates that are given here weren't tested themselves, and neither they nor the methods' agreement should be read as a forecast of whether or where a film grows. Each surface is one small, ideal patch, which is taken to stay as it is. A rate is that of the most reactive site that was found, however scarce, so a face with few such sites can seem as reactive as one with many. Steps, grain boundaries, dirt, later reactions, the precursor's decomposition in the gas and the growth of nuclei are left out, so a ratio of first steps' rates isn't a film's selectivity. This method's transition states missed our check against measurements: r²SCAN+rVV10 put 18 of 19, mostly of small molecules on silicon and metals, lower against the gas than experiments do, and was off by 0.38 eV on average (76% of their mean size, or 3.7 decades in a rate at 250 °C), and rev-vdW-DF2 by 0.30 eV (59%). A second check judged r²SCAN+rVV10's mean errors by pass marks that we fixed beforehand. Its measurements are mostly of small molecules, and its desorptions mostly of weakly bound ones, near 200 K. The 55 free-energy barriers to desorption from metals were 22% off, mostly too high, which passes, but is no better than guessing one value for all (rev-vdW-DF2 was 30% off, mostly too low, and misses). Without Au and Ag r²SCAN+rVV10's error is 32%, which would miss. The 31 on bare oxides and graphite were 18% off, which passes (rev-vdW-DF2 was 29% off, and misses). The 20 prefactors of desorption were 1.5 decades off, mostly too high, which only just passes, but is no better than guessing one value for all. The 16 free-energy barriers to a first reaction on metals were 26% off, mostly too low, which misses (rev-vdW-DF2 was 26% off, mostly too low, and misses). The 14 free-energy barriers to a layer's decomposition on metals were 51% off, mostly too high, which misses, and is no better than guessing one value for all (rev-vdW-DF2 was 50% off, and misses). The worst was four times too high, in a perfect layer that left its fragments no free site, and 3 more layers gave no value. The 10 chances that a precursor reacts at a collision were 4.2 decades off, too high in 8, which misses, and is no better than guessing one value for all (rev-vdW-DF2 was 4.0 decades off, too high in 8, and misses). About half of those references are our estimates from the dose that saturates a face, whereas the calculation is for its best site. The 12 chances that H₂ or CH₄ reacts at a collision with a metal were 1.6 decades off, too high in 12, which passes (rev-vdW-DF2 was 1.0 decades off, too high in 10, and passes). The 43 full layers' densities were 27% off, which misses. On metals the outcome was right for 42 of 43 molecules that react on heating, and 18 of 27 that leave whole, which misses. Another 5 of its slowest cases hadn't ended. No rate was checked for a precursor of Mo, Ru or Hf, on a native oxide, or for any precursor on a layer. The SiOCH slab may not be in its lowest form. ", "definitions": "Energies are electronic ones, in eV, with no zero-point term. A binding energy, a top and a reaction energy count from the surface and the molecule apart, and are negative where they lie lower. A reaction's top is its highest saddle, or what stands in for one, and its products may lie higher still. Its barrier is that top above the whole molecule's bound state, as it's given. No barrier was searched between that state and the gas or a path's start, so the desorption barrier is taken as the binding's size. A reaction's values are those of the site where its path was followed, and its product may lie lower at another. A table of the fastest reaction's rates takes each method's own fastest at each temperature. But on a layer each reaction's way in from the gas was followed too, and gives the top where it's the harder step. A layer's loss counts from the intact layer, with any co-reactant apart. It's that of one of the better-held molecules, so a weaker one may go sooner, and the last ones later. A method that has no value for it is given r²SCAN+rVV10's in the fates. Those and the uptakes are a freshly dosed layer's, before any co-reactant. A star marks what is bound to the surface, and ·H a molecule or ligand that has taken up a hydrogen.", "rates": {"about": "Rates are by transition-state theory, from each named method's energies on r²SCAN+rVV10's structures, with a value for each temperature. The spread is the range of the methods' logarithms. rev-vdW-DF2 and optB88-vdW are close kin, so their agreement shows little. Gases are ideal, with their translation, rigid rotation, symmetry number and spin. Calculated vibrations are r²SCAN+rVV10's harmonic ones, of the whole molecule and of the surface's light atoms that it engages. A small imaginary one counts as real, and any under 50 cm⁻¹ is raised to that. Estimated vibrations come from a rule of ours, which turns a gas's rigid motions into soft vibrations and is fitted to calculated ones, so their prefactors are only typical ones. On 919 calculated states, most of them outside that fit, it misses the free energy's thermal part by 12% on average (about 13-fold in a rate at 280 °C), and by far more with bulky ligands, so it's shifted to match a like calculated state where there is one. For a bulky precursor that is bonded or reacting on an insulator's layer, that shift instead comes from fits of ours to how tightly its structure is held, made on about 4,000 calculated states. With each face left out in turn, they miss those states' thermal part by 5% on average (about threefold in a rate at 250 °C). They're less sure in the most crowded states, and at a top that is no saddle. On a conductor's layer the same fits are used, and are less sure, since they were made on insulators. They're corrected there by half of their mean miss on the clean face, for that precursor or else for others. Every site is taken to cover 0.2 nm², to match the calculated one, to ignore its neighbours and to trap each molecule that strikes it while it's empty. Desorption follows from that by detailed balance. “At once” marks a constant over kT/h, about 10¹³ s⁻¹, where this theory fails and no spread is given. A reaction's rate is how fast an unreacted site is converted for good, if that were its only reaction. A product can fall back until its by-product leaves, or until a further step uses it up, which is assumed to take a second. Only the time that a site spends unreacted is counted, so a rate can exceed that step's. A layer's group that leaves as a molecule counts as lost only once it's in the gas. An H atom that splits off an arriving molecule on a metal is assumed not to return. The rate includes the wait for a molecule, so it can't exceed the collisions, and methods that all reach that limit may still differ on the barrier. Tunnelling, other conformers and a weakly bound molecule's free gliding are left out, so the spread isn't the whole error. These are single steps on an ideal face, and not rates of growth.", "celsius": [150, 250, 350], "pressures_Pa": {"precursor": 10, "inhibitor": 100, "co-reactant": 100}}, "surfaces": {"Ru(0001)": {"is": "bare Ru(0001)", "work_function_eV": {"r²SCAN+rVV10": 5.15}}, "SiOCH": {"is": "methylated amorphous SiO₂ (a model of SiOCH), with 2.8 Si–CH₃ and 1.4 OH per nm²", "note": "This is one patch of 1.5 nm² of one glass, whose sites differ from each other and from other patches'. It has strained small rings, and hollows about 5 Å deep. Its methyls are all on top, where a real low-k film also has them inside, and often pores.", "slab's_band_edges_from_the_vacuum_eV": {"r²SCAN+rVV10": {"highest_filled": -7.73, "lowest_empty": -1.43}, "HSE06-D3(BJ)": {"highest_filled": -8.57, "lowest_empty": -1.24}}}}, "precursor_on_the_clean_surfaces": {"Ru(0001)": {"doubts": ["Some of these results are doubtful; see the notes after them."], "whole_molecule": {"held_by": "10 bonds between its C and the face's Ru, 3 bonds between its Ru and the face's Ru and 1 bond between its O and the face's Ru", "shortest_distances_Å": {"its C to the face's Ru": 2.0, "its Ru to the face's Ru": 2.66, "its O to the face's Ru": 2.19}, "its_most_stretched_bond": "Ru–C, by 61%", "bader_charge_of_the_bound_molecule_e": -1.39, "binding_energy_eV": {"r²SCAN+rVV10": -4.17, "rev-vdW-DF2": -3.54, "optB88-vdW": -3.2, "spread": "0.97 eV (23%)"}, "vibrations": "calculated", "desorption": {"log10_prefactor_per_second_at_250_C": 18.9, "log10_rate_constant_per_second": {"r²SCAN+rVV10": [-32.3, -22.5, -15.8], "rev-vdW-DF2": [-24.7, -16.3, -10.7], "optB88-vdW": [-20.7, -13.1, -8.0], "spread": [11.6, 9.4, 7.8]}}}, "fastest_reaction_by_r²SCAN+rVV10_at_250_C": {"equation": "Ru(tmm)(CO)₃ → C₇H₅O₃Ru* + H*, by C–H scission", "doubts": ["Its top is the highest structure on the lowest way through all that DFT's search calculated, and may be no true saddle.", "Some of these results are doubtful; see the notes after them."], "sort": "scission of one of its C–H bonds", "lengths_at_its_top_Å": {"C–H, parting": 1.57}, "bader_charge_of_the_gas's_atoms_at_its_end_e": -1.74, "reaction_energy_eV": {"r²SCAN+rVV10": -4.55, "rev-vdW-DF2": -3.88, "optB88-vdW": -3.49, "spread": "1.06 eV (23%)"}, "vibrations": "calculated", "log10_prefactor_per_second_at_250_C": 13.1, "notes_on_the_results": {"doubts": ["An approximate top stands in for its transition state, so its rate is rough."]}}, "other_reactions": [{"equation": "Ru(tmm)(CO)₃ → Ru(tmm)(CO)₂* + CO*", "doubts": ["Some of these results are doubtful; see the notes after them."], "r²SCAN+rVV10": {"reaction_energy_eV": -4.26}, "notes_on_the_results": {"doubts": ["At 250 °C its product mostly falls back.", "Its top has no imaginary vibration among the atoms that were moved, so it's very flat, or needs more of the face to move.", "Its reaction energy is that of a lower form of the product, to which no way was calculated."]}}], "notes_on_the_results": {"doubts": ["The bound molecule has a bond far longer than in the gas (Ru–C, by 61%), so it's only loosely called whole. Its binding, and the barriers that count from it, are those of a molecule that has already opened or partly come apart."]}}, "SiOCH": {"cell": "1.45 nm², 109 atoms before the gas, 1×1 k-points and 540 eV", "whole_molecule": {"held_by": "1 hydrogen bond between its O and the face's H", "shortest_distances_Å": {"its O to the face's H": 2.1}, "bader_charge_of_the_bound_molecule_e": 0.0, "binding_energy_eV": {"r²SCAN+rVV10": -0.62, "rev-vdW-DF2": -0.55, "optB88-vdW": -0.78, "HSE06-D3(BJ)": -0.7, "ωB97M-V": -0.64, "spread": "0.23 eV (37%)"}, "vibrations": "calculated", "desorption": {"log10_prefactor_per_second_at_250_C": 17.4, "log10_rate_constant_per_second": {"r²SCAN+rVV10": [11.4, 12.6, "at once"], "rev-vdW-DF2": [12.3, "at once", "at once"], "optB88-vdW": [9.5, 11.0, 12.0], "HSE06-D3(BJ)": [10.5, 11.8, 12.7], "ωB97M-V": [11.2, 12.4, "at once"], "spread": [2.8, null, null]}}}, "fastest_reaction_by_r²SCAN+rVV10_at_250_C": {"equation": "O–H* + Ru(tmm)(CO)₃ → O–Ru(CO)₃(tmm·H)*", "doubts": ["Some of these results are doubtful; see the notes after them."], "sort": "addition of the face's O–H to its tmm ligand and its Ru", "lengths_at_its_top_Å": {"O–H, parting": 0.99, "H–C, forming": 1.87, "Ru–O, forming": 2.7}, "bader_charge_of_the_gas's_atoms_at_its_end_e": 0.73, "reaction_energy_eV": {"r²SCAN+rVV10": -0.94, "rev-vdW-DF2": -0.77, "optB88-vdW": -1.09, "HSE06-D3(BJ)": -0.95, "ωB97M-V": -1.05, "spread": "0.32 eV (34%)"}, "vibrations": "calculated", "log10_prefactor_per_second_at_250_C": 13.0, "notes_on_the_results": {"doubts": ["By r²SCAN+rVV10 at 250 °C its product mostly falls back, so its rate rests on the assumed further step, and would be higher if that is quicker.", "Its saddle is very loose, or another motion's.", "Its reaction energy is that of a lower form of the product, to which no way was calculated."]}}, "other_reactions": [{"equation": "Ru(tmm)(CO)₃ → Ru(tmm)(CO)₂* + CO", "r²SCAN+rVV10": {"reaction_energy_with_the_by_product_in_the_gas_eV": 1.17}}]}}, "inhibitor_on_the_clean_surfaces": {"Ru(0001)": {"whole_molecule": {"held_by": "2 bonds between its C and the face's Ru, 2 bonds between its O and the face's Ru and 1 bond between its H and the face's Ru", "shortest_distances_Å": {"its C to the face's Ru": 2.16, "its O to the face's Ru": 2.12, "its H to the face's Ru": 1.82}, "its_most_stretched_bond": "C–O, by 12%", "bader_charge_of_the_bound_molecule_e": -0.56, "binding_energy_eV": {"r²SCAN+rVV10": -1.67, "rev-vdW-DF2": -1.35, "optB88-vdW": -1.28, "spread": "0.39 eV (23%)"}, "vibrations": "calculated", "desorption": {"log10_prefactor_per_second_at_250_C": 18.3, "log10_rate_constant_per_second": {"r²SCAN+rVV10": [-1.5, 2.3, 4.8], "rev-vdW-DF2": [2.2, 5.3, 7.4], "optB88-vdW": [3.1, 6.0, 8.0], "spread": [4.6, 3.7, 3.2]}}}, "fastest_reaction_by_r²SCAN+rVV10_at_250_C": {"equation": "butanal → C₄H₇O* + H*, by C–H scission", "doubts": ["Some of these results are doubtful; see the notes after them."], "sort": "scission of one of its C–H bonds", "lengths_at_its_top_Å": {"C–H, parting": 1.49}, "bader_charge_of_the_gas's_atoms_at_its_end_e": -0.89, "reaction_energy_eV": {"r²SCAN+rVV10": -2.26, "rev-vdW-DF2": -1.88, "optB88-vdW": -1.74, "spread": "0.52 eV (23%)"}, "vibrations": "calculated", "log10_prefactor_per_second_at_250_C": 13.0, "notes_on_the_results": {"doubts": ["Its reaction energy is that of a lower form of the product, to which no way was calculated."]}}}, "SiOCH": {"cell": "1.45 nm², 109 atoms before the gas, 1×1 k-points and 540 eV", "whole_molecule": {"held_by": "1 hydrogen bond between its O and the face's H", "shortest_distances_Å": {"its O to the face's H": 1.72}, "bader_charge_of_the_bound_molecule_e": 0.03, "binding_energy_eV": {"r²SCAN+rVV10": -0.84, "rev-vdW-DF2": -0.8, "optB88-vdW": -1.0, "HSE06-D3(BJ)": -0.9, "ωB97M-V": -0.87, "spread": "0.20 eV (24%)"}, "vibrations": "calculated", "desorption": {"log10_prefactor_per_second_at_250_C": 17.4, "log10_rate_constant_per_second": {"r²SCAN+rVV10": [8.7, 10.3, 11.5], "rev-vdW-DF2": [9.2, 10.8, 11.8], "optB88-vdW": [6.7, 8.8, 10.1], "HSE06-D3(BJ)": [8.0, 9.8, 11.0], "ωB97M-V": [8.3, 10.1, 11.2], "spread": [2.5, 2.0, 1.7]}}}, "fastest_reaction_by_r²SCAN+rVV10_at_250_C": {"equation": "O–H* + butanal → O–(butanal·H)*", "sort": "addition of the face's O–H across its C=O bond", "lengths_at_its_top_Å": {"O–H, parting": 1.73, "H–O, forming": 1.01, "C–O, forming": 2.22}, "bader_charge_of_the_gas's_atoms_at_its_end_e": 0.02, "reaction_energy_eV": {"r²SCAN+rVV10": -0.83, "rev-vdW-DF2": -0.73, "optB88-vdW": -0.87, "HSE06-D3(BJ)": -0.9, "ωB97M-V": -0.85, "spread": "0.17 eV (20%)"}, "vibrations": "calculated", "log10_prefactor_per_second_at_250_C": 12.2}, "other_reactions": [{"equation": "butanal → C₄H₈O(CH₃)*, with what it took from the face in brackets", "r²SCAN+rVV10": {"reaction_energy_eV": -1.7}}]}}, "inhibitor_layers": {"Ru(0001)": {"form": "a layer of C₄H₇O from butanal, held by C–Ru and O–Ru bonds (butanal → C₄H₇O* + ½ H₂)", "molecules_in_the_cell": 6, "molecules_per_nm2": 3.8, "height_Å": 4.8, "bonds_to_the_face": {"C–Ru": {"for_each_molecule": 3.0, "mean_Å": 2.32}, "O–Ru": {"for_each_molecule": 1.5, "mean_Å": 2.18}}, "share_of_the_face_hidden_from_above": 0.96, "widest_opening_from_above_Å": 0.7, "widest_opening_with_one_missing_Å": 2.8, "energy_of_adding_the_first_eV": {"r²SCAN+rVV10": -1.62, "rev-vdW-DF2": -1.35, "optB88-vdW": -1.27, "spread": "0.35 eV (22%)"}}, "SiOCH": {"no_layer": "No layer was built, since by r²SCAN+rVV10 the whole molecule leaves within a second even at 100 °C, and no reaction that was found would leave a lasting product within an hour at 1 kPa and up to 400 °C."}}, "precursor_on_a_full_layer": {"Ru(0001)": {"cell": "1.57 nm², with 172 atoms in the slab and its layer, 2×2 k-points and a cutoff of 540 eV", "whole_molecule": {"held_by": "no bond or hydrogen bond, going by distances", "shortest_distances_Å": {"its C to an inhibitor's H": 2.59}, "height_of_its_Ru_above_the_undisturbed_layer's_highest_heavy_atom_Å": 2.3, "bader_charge_of_the_bound_molecule_e": 0.0, "binding_energy_eV": {"r²SCAN+rVV10": -0.61, "rev-vdW-DF2": -0.52, "optB88-vdW": -0.73, "spread": "0.21 eV (34%)"}, "vibrations": "estimated", "desorption": {"log10_prefactor_per_second_at_250_C": 17.6, "log10_rate_constant_per_second": {"r²SCAN+rVV10": [11.6, 12.8, "at once"], "rev-vdW-DF2": [12.7, "at once", "at once"], "optB88-vdW": [10.2, 11.6, 12.5], "spread": [2.5, null, null]}}}, "fastest_reaction_by_r²SCAN+rVV10_at_250_C": {"equation": "Ru(tmm)(CO)₃ → C₇H₅O₃Ru* + H*, by C–H scission", "doubts": ["Some of these results are doubtful; see the notes after them."], "sort": "scission of one of its C–H bonds", "lengths_at_its_top_Å": {"C–H, parting": 1.5}, "reaction_energy_eV": {"r²SCAN+rVV10": -0.15, "rev-vdW-DF2": 0.04, "optB88-vdW": -0.23, "spread": "0.27 eV (180%)"}, "vibrations": "estimated", "log10_prefactor_per_second_at_250_C": 11.3, "notes_on_the_results": {"doubts": ["By r²SCAN+rVV10 at 250 °C its H could return within a second, so its rate holds only if that H is carried off.", "The search moved inhibitors by up to 3.9 Å across the face, and the energies include that. No barrier to those moves was calculated, so the layer may block more than this shows."]}}}}, "precursor_on_a_layer_with_one_molecule_missing": {"Ru(0001)": {"cell": "1.57 nm², with 160 atoms in the slab and its layer, 2×2 k-points and a cutoff of 540 eV", "whole_molecule": {"held_by": "no bond or hydrogen bond, going by distances", "shortest_distances_Å": {"its O to the face's Ru": 2.44}, "height_of_its_Ru_above_the_undisturbed_layer's_highest_heavy_atom_Å": 0.9, "bader_charge_of_the_bound_molecule_e": -0.04, "binding_energy_eV": {"r²SCAN+rVV10": -0.65, "rev-vdW-DF2": -0.35, "optB88-vdW": -0.63, "spread": "0.30 eV (46%)"}, "vibrations": "estimated", "desorption": {"log10_prefactor_per_second_at_250_C": 17.6, "log10_rate_constant_per_second": {"r²SCAN+rVV10": [11.2, 12.4, "at once"], "rev-vdW-DF2": ["at once", "at once", "at once"], "optB88-vdW": [11.4, 12.6, "at once"]}}}, "other_reactions": [{"equation": "Ru(tmm)(CO)₃ → C₇H₅O₃Ru* + H*, by C–H scission", "doubts": ["Some of these results are doubtful; see the notes after them."], "r²SCAN+rVV10": {"reaction_energy_eV": -1.01}, "notes_on_the_results": {"doubts": ["Its saddle wasn't followed down to the reactants and the products.", "The search moved inhibitors by up to 2.4 Å across the face, and the energies include that. No barrier to those moves was calculated, so the layer may block more than this shows."]}}]}}, "comparison": {"about": "These are calculated steps on ideal slabs, and no forecast of whether or where a film grows, even where the methods agree. A rule that we built on such steps called 22 of 50 published cases of selective deposition rightly (44%), where always saying “no selectivity” gets 25. What follows comes from the same states as the rates above. The precursor's uptake is how often an empty site gains it for at least a second. Where the bound molecule stays that long, every collision is assumed to count, less any that a calculated saddle before that state turns back. Otherwise it's the collisions times the chance of its likeliest reaction that leaves its central atom there. It has a range where a product can fall back or carry that atom off, or where the whole molecule, if it ignored its neighbours, would fill most sites but leaves within a second, as the further step that uses that state up takes a second or no time. Where r²SCAN+rVV10 has a by-product leave within that second, its calculated exit is the further step, and gives no range. By our own criterion the inhibitor stays where a lone molecule takes the layer's form within 100 s at 100 Pa, and then can't return to the gas within a second. A form that loses an H to a metal, or an acidic one to a bare metallic nitride's N or a metal's adsorbed O (whose hop to the metal is assumed), stays instead unless it's over 0.2 eV uphill in free energy, with that H adsorbed or gone as H₂ at 0.1 Pa, and always where we lack the H's energy. The layer is then taken to be complete, unless heat removes one of its molecules, or takes one over the top of a scission on a metal (other than a β hydrogen's), within a second, which may only thin it, and the precursor then has no rate. Nor has it where a form that wouldn't last crosses such a top, or loses one of two fragments other than H, sooner than it returns to the gas. Otherwise, where no form stays the surface is taken to be clean, though a few molecules may still break there, and where only another form does, whose layer wasn't calculated, the precursor has no rate. A layer is full by our own cut-off on what a further molecule gains, and a missing molecule's site is as it was before the inhibitor came. Further bonds, cross-links and reactions of a molecule's leftover ligands are left out, and only a few sorts of loss were searched. A form that has given off a by-product is assumed not to return, though on a hydroxylated oxide it might, by taking a neighbouring OH's proton.", "the_inhibitor's_fate": {"Ru(0001)": {"note": "These leave out its decomposition, which has no calculated rate.", "r²SCAN+rVV10": ["stays unless it decomposes", "stays unless it decomposes", "stays unless it decomposes"], "rev-vdW-DF2": ["stays unless it decomposes", "stays unless it decomposes", "stays unless it decomposes"], "optB88-vdW": ["stays unless it decomposes", "stays unless it decomposes", "stays unless it decomposes"]}, "SiOCH": {"r²SCAN+rVV10": ["reacts too slowly to stay", "reacts too slowly to stay", "reacts too slowly to stay"], "rev-vdW-DF2": ["reacts too slowly to stay", "reacts too slowly to stay", "reacts too slowly to stay"], "optB88-vdW": ["reacts too slowly to stay", "reacts too slowly to stay", "reacts too slowly to stay"], "HSE06-D3(BJ)": ["reacts too slowly to stay", "reacts too slowly to stay", "reacts too slowly to stay"], "ωB97M-V": ["reacts too slowly to stay", "reacts too slowly to stay", "reacts too slowly to stay"]}}, "log10_of_the_precursor's_uptake_on_Ru(0001)_over_that_on_SiOCH": {"without the inhibitor": {"r²SCAN+rVV10": [11.0, 10.3, "8.9 to 11.4"], "rev-vdW-DF2": [11.2, "9.9 to 11.8", "9.0 to 12.7"], "optB88-vdW": [8.2, "7.5 to 8.8", "7.0 to 10.2"], "spread": [3.0, 3.0, 2.5]}}, "at_250_C": {"the inhibitor": "By r²SCAN+rVV10, on Ru(0001) the inhibitor stays unless it decomposes, and on SiOCH it reacts too slowly to stay. On Ru(0001) no rate is given for the layer's loss by heat or H₂. The film's own surface is like Ru(0001), so in this model further doses of the inhibitor would fare on the film as they do there.", "without the inhibitor": "By r²SCAN+rVV10, on Ru(0001) the precursor binds by 4.2 eV and stays, and is assumed to be taken up at every collision, which is an upper limit, as any barrier on its way in is left out. On Ru(0001) its bound state already has a bond far longer than in the gas, and so is partly reacted. On SiOCH the precursor is taken up by reacting (O–H* + Ru(tmm)(CO)₃ → O–Ru(CO)₃(tmm·H)*), at about 10^-6 s⁻¹. On SiOCH that reaction may have an easier way than the one that is given, so the rate may be too low. Its calculated uptake is at least tenfold faster on Ru(0001) by all 3 methods."}}, "run_times": {"about": "Measured hours of all the calculations that this pair draws on, most of which other records share. A card is a GPU.", "programs": ["dft", "dft", "PET-MAD-S 1.6.0", "simple-dftd3 1.7"], "r²SCAN+rVV10": {"core_hours": 1890.76}, "rev-vdW-DF2": {"core_hours": 314.95}, "optB88-vdW": {"core_hours": 259.32}, "HSE06-D3(BJ)": {"core_hours": 1.94, "card_hours": 0.07}, "ωB97M-V": {"core_hours": 4.56, "card_hours": 0.16}, "searches, and other runs": {"core_hours": 546.86, "card_hours": 0.27}}}